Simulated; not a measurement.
{"material": "Mg2TiIr5B2", "space_group": "P4/mbm (127)", "method": "Plane-wave PAW DFT in our DFT code, on a perfect, fully ordered crystal, which may really be disordered, or stable only at another pressure or temperature. The main method, r²SCAN, relaxed it at 0 K within its space group, and searched its primitive cell for a lower electronic or magnetic state. Its Fermi surface is in r²SCAN, PBEsol, LAK (the meta-GGA of Lebeda, Aschebrock and Kümmel), HSE06 and r²SCAN with spin–orbit coupling, all from that structure and any moments, with no further search. Spin–orbit coupling is left out unless it's named. The interpolated bands were cut into sheets at a row of energies, for a thermal mean at 295 K, and Chambers's formula was summed over the electrons' semiclassical orbits on them, without magnetic breakdown. Except in any section on phonons, the scattering isn't calculated. Every state is assumed to have either the same mean free path λ or the same relaxation time, whose size then cancels from the weak-field Hall coefficient. In r²SCAN, PBEsol, LAK, HSE06 and r²SCAN with spin–orbit coupling the sheets are the program's coarser ones, since the run with the usual ones failed. The Hall tensors for assumed scattering in r²SCAN, PBEsol, LAK, HSE06 and r²SCAN with spin–orbit coupling, at 295 K, and any bands' parts of them, come instead from further runs, in which our own code summed the weak-field limit of Chambers's formula over the sheets' triangles, with no orbits. Those sheets were cut at the usual accuracy.", "definitions": "The Hall tensor R is that of E = (R B) × J, and is negative for electrons. Its mean is a third of its trace. The Hall density is 1/|eR|, from that mean, and counts the carriers only for a single round pocket. ρλ is the resistivity times an equal path, and its mean is that of the mean conductivity. The Hall mobility is the size of the mean R over the mean resistivity, so in an anisotropic metal it mixes directions. It's left out where the anisotropy is extreme, or puts it above the mobility for every choice of axes. The ballistic conductance is per area of the named plane. x lies along a, y in the plane of a and b, and z at right angles to both.", "tests": "Our tests, as shares of a Hall tensor's largest component (or of 0.5e-10 m³/C, if that is more), for assumed scattering: in the main method, finer meshes and sheets moved about 4,000 metals' tensors at 0 K by a median 0.3%, about one in 100 by over 10%, and the worst by 56%. Our own sum over the triangles stands in for the orbits where the usual sheets failed, where ρλ differs over tenfold between directions, or where the tensors at 0 and 295 K lie very far apart. In PBEsol, VASP with BoltzTraP2 repeated 131 cells of up to 8 atoms within a median 2.5% for equal paths and 5% for equal times, though a tenth were over about 20% off, and the worst 73%. The finer settings moved the mean transverse magnetoresistance at 100 T nm by a median 0.3% of itself and up to 20%, where it's over 0.001%. HSE06's k-mesh is twice as coarse as the others', and neither it nor the phonons' meshes were tested.", "lab_check": "Our Hall coefficients missed their lab check, which was fixed beforehand for equal paths. In 15 nonmagnetic compounds at room temperature, two of them silicides and none an aluminide, the main method's differed from the measured ones by a median 59%, with one sign wrong, and 5 of 14 elements' signs were wrong too. For equal times the compounds' differed by 57%, with no sign wrong. With the phonons' own scattering they differed by 39%, with no sign wrong, in the 14 that gave a value. Most of the measurements are of films or were read off figures, and three doubtful ones were left out. Other studies of three of our worst misses, which we looked for only afterwards, differ from those used by up to tenfold and lie nearer to ours, so these figures may overstate our errors up to twofold.", "series": ["Crystals in P4/mbm with 4 B, 2+8 Ir, 4 Mg and 2 X in the primitive cell: Hall coefficients"], "doubts": ["Some of these results are doubtful; see the notes after them."], "with_the_phonons'_scattering": "Its phonons weren't calculated, so its stability is unchecked too.", "Hall_coefficient_at_295_K_for_assumed_scattering_1e-10_m3_C": {"r²SCAN": {"equal_mean_free_paths": {"field along a": 5.73, "field along c": -5.84, "mean": 1.87}, "equal_relaxation_times": {"field along a": 4.41, "field along c": -12.2, "mean": -1.12}}, "PBEsol": {"equal_mean_free_paths": {"field along a": 5.43, "field along c": -4.88, "mean": 1.99}, "equal_relaxation_times": {"field along a": 4.32, "field along c": -12.0, "mean": -1.12}}, "LAK": {"equal_mean_free_paths": {"field along a": 6.01, "field along c": -6.36, "mean": 1.89}, "equal_relaxation_times": {"field along a": 4.49, "field along c": -12.2, "mean": -1.08}}, "HSE06": {"equal_mean_free_paths": {"field along a": 6.59, "field along c": -9.87, "mean": 1.1}, "equal_relaxation_times": {"field along a": 4.55, "field along c": -13.1, "mean": -1.32}}, "r²SCAN with spin–orbit coupling": {"equal_mean_free_paths": {"field along a": 7.41, "field along c": -8.48, "mean": 2.11}, "equal_relaxation_times": {"field along a": 4.23, "field along c": -17.4, "mean": -3.0}}}, "its_mean_for_equal_paths": {"sign": "All 5 methods with a value have it positive, though they share that assumption.", "range_across_methods_1e-10_m3_C": 1.01, "as_percent_of_their_mean_size": 56.0, "equal_times_give_the_opposite_sign_in": ["r²SCAN", "PBEsol", "LAK", "HSE06", "r²SCAN with spin–orbit coupling"]}, "by_band_in_r²SCAN_for_equal_paths": {"about": "The bands near the Fermi level, upwards in energy, but for those with next to no part. Two that a screw axis sticks together on a face of the zone count as one.", "bands": [{"percent_of_the_conductivity": 0.0, "part_of_the_mean_Hall_coefficient_1e-10_m3_C": 0.026}, {"percent_of_the_conductivity": 19.5, "part_of_the_mean_Hall_coefficient_1e-10_m3_C": 3.38}, {"percent_of_the_conductivity": 27.4, "part_of_the_mean_Hall_coefficient_1e-10_m3_C": 0.133}, {"percent_of_the_conductivity": 53.0, "part_of_the_mean_Hall_coefficient_1e-10_m3_C": -1.67}]}, "magnetoresistance": {"about": "The rise of the resistivity in a field, in % and to no finer than 0.001, for equal paths. It depends only on the field times the path. A mean is over fields and currents along x, y and z. These values have no lab check.", "transverse_mean": {"r²SCAN": {"100 T nm": 2.7, "1000 T nm": 58.0}, "PBEsol": {"100 T nm": 2.8, "1000 T nm": 58.0}, "LAK": {"100 T nm": 2.8, "1000 T nm": 61.0}, "HSE06": {"100 T nm": 2.5, "1000 T nm": 60.0}, "r²SCAN with spin–orbit coupling": {"100 T nm": 3.7, "1000 T nm": 110.0}}, "longitudinal_mean": {"r²SCAN": {"100 T nm": 1.1, "1000 T nm": 20.0}, "PBEsol": {"100 T nm": 1.1, "1000 T nm": 20.0}, "LAK": {"100 T nm": 1.2, "1000 T nm": 21.0}, "HSE06": {"100 T nm": 0.95, "1000 T nm": 20.0}, "r²SCAN with spin–orbit coupling": {"100 T nm": 0.88, "1000 T nm": 18.0}}, "in_r²SCAN_at_100_T_nm": {"field along x": {"current along x": 1.6, "current along y": 3.9, "current along z": 1.3}, "field along y": {"current along x": 3.9, "current along y": 1.6, "current along z": 1.3}, "field along z": {"current along x": 2.9, "current along y": 2.9, "current along z": 0.22}}}, "Fermi_surface": {"r²SCAN": {"rho_lambda_1e-16_ohm_m2": {"along a": 29.9, "along c": 13.9, "mean": 21.6}, "mean_speed_1e5_m_s": 6.52, "ballistic_conductance_1e15_S_m2": {"(001)": 0.444, "(100)": 0.266, "(110)": 0.252, "(101)": 0.431, "(111)": 0.425}}, "PBEsol": {"rho_lambda_1e-16_ohm_m2": {"along a": 29.8, "along c": 13.8, "mean": 21.5}, "mean_speed_1e5_m_s": 6.26, "ballistic_conductance_1e15_S_m2": {"(001)": 0.446, "(100)": 0.267, "(110)": 0.253, "(101)": 0.434, "(111)": 0.428}}, "LAK": {"rho_lambda_1e-16_ohm_m2": {"along a": 30.2, "along c": 14.1, "mean": 21.9}, "mean_speed_1e5_m_s": 6.32, "ballistic_conductance_1e15_S_m2": {"(001)": 0.439, "(100)": 0.264, "(110)": 0.251, "(101)": 0.426, "(111)": 0.42}}, "HSE06": {"rho_lambda_1e-16_ohm_m2": {"along a": 29.5, "along c": 14.6, "mean": 22.0}, "mean_speed_1e5_m_s": 7.18, "ballistic_conductance_1e15_S_m2": {"(001)": 0.428, "(100)": 0.271, "(110)": 0.255, "(101)": 0.418, "(111)": 0.412}}, "r²SCAN with spin–orbit coupling": {"rho_lambda_1e-16_ohm_m2": {"along a": 42.0, "along c": 15.2, "mean": 26.4}, "mean_speed_1e5_m_s": 5.28, "ballistic_conductance_1e15_S_m2": {"(001)": 0.406, "(100)": 0.206, "(110)": 0.197, "(101)": 0.389, "(111)": 0.376}}}, "at_0_K": {"Hall_coefficient_1e-10_m3_C": {"r²SCAN": {"equal_mean_free_paths": {"field along a": 5.73, "field along c": -9.85, "mean": 0.534}, "equal_relaxation_times": {"field along a": 4.67, "field along c": -13.9, "mean": -1.52}}}, "largest_change_of_a_component_with_finer_meshes_and_sheets_in_r²SCAN": {"equal_mean_free_paths": {"1e-10_m3_C": 0.024, "percent_of_the_largest_component": 0.2}, "equal_relaxation_times": {"1e-10_m3_C": 0.015, "percent_of_the_largest_component": 0.1}}}, "copper_calculated_likewise": {"Hall_coefficient_at_295_K_1e-10_m3_C": {"with_the_phonons'_scattering": {"r²SCAN": -0.399, "PBEsol": -0.389, "RPBE": -0.477}, "equal_mean_free_paths": {"r²SCAN": -0.357, "PBEsol": -0.358, "LAK": -0.35, "HSE06": -0.375}, "equal_relaxation_times": {"r²SCAN": -0.452, "PBEsol": -0.453, "LAK": -0.444, "HSE06": -0.472}}, "transverse_magnetoresistance_at_100_T_nm_percent": {"r²SCAN": 0.027, "PBEsol": 0.027, "LAK": 0.027, "HSE06": 0.028}}, "structure_in_r²SCAN": {"conventional_cell": {"lengths_A": [9.4606, 9.4606, 2.9453], "angles_deg": [90.0, 90.0, 90.0]}, "primitive_vectors_A": [[9.4606, 0.0, 0.0], [0.0, 9.4606, 0.0], [0.0, 0.0, 2.9453]], "fractional_sites": [["Mg", 0.177, 0.677, 0.0], ["Mg", 0.823, 0.323, 0.0], ["Mg", 0.323, 0.177, 0.0], ["Mg", 0.677, 0.823, 0.0], ["Ti", 0.0, 0.0, 0.0], ["Ti", 0.5, 0.5, 0.0], ["Ir", 0.0, 0.5, 0.5], ["Ir", 0.5, 0.0, 0.5], ["Ir", 0.0712, 0.2163, 0.5], ["Ir", 0.9288, 0.7837, 0.5], ["Ir", 0.7837, 0.0712, 0.5], ["Ir", 0.2163, 0.9288, 0.5], ["Ir", 0.4288, 0.7163, 0.5], ["Ir", 0.5712, 0.2837, 0.5], ["Ir", 0.7163, 0.5712, 0.5], ["Ir", 0.2837, 0.4288, 0.5], ["B", 0.3765, 0.8765, 0.0], ["B", 0.6235, 0.1235, 0.0], ["B", 0.1235, 0.3765, 0.0], ["B", 0.8765, 0.6235, 0.0]]}, "notes_on_the_results": {"doubts": ["In HSE06 the program warned of a possible lower state, with a gap or unpaired spins, though true metals can get that warning too. None was searched for.", "The mean Hall coefficient's sign depends on the scattering: r²SCAN's for equal paths is the opposite of that for equal times, and so may be wrong.", "In r²SCAN its ρλ differs 2.1-fold between directions, so a polycrystal's Hall coefficient can lie far from this mean."]}, "run_times": ["r²SCAN relaxation of the crystal, with a search for lower electronic states, in our DFT code (20 atoms): 476 s on 32 vCPUs (AMD EPYC).", "r²SCAN Fermi sheets at 295 K, with their orbits in a magnetic field, in our DFT code, in which at least one calculation stopped for want of memory: 188 s on 16 vCPUs (Intel Xeon).", "r²SCAN Fermi sheets at 295 K, with their orbits in a magnetic field, in our DFT code (20 atoms): 151 s on 16 vCPUs (Intel Xeon).", "r²SCAN Fermi sheets at 0 K, with their orbits in a magnetic field, in our DFT code, 2 runs (20 atoms): 63 to 93 s each on 16 vCPUs (AMD EPYC).", "PBEsol Fermi sheets at 295 K, with their orbits in a magnetic field, in our DFT code, in which at least one calculation stopped for want of memory: 113 s on 16 vCPUs (AMD EPYC).", "PBEsol Fermi sheets at 295 K, with their orbits in a magnetic field, in our DFT code (20 atoms): 64 s on 16 vCPUs (Intel Xeon).", "LAK Fermi sheets at 295 K, with their orbits in a magnetic field, in our DFT code, in which at least one calculation stopped for want of memory: 311 s on 16 vCPUs (Intel Xeon).", "LAK Fermi sheets at 295 K, with their orbits in a magnetic field, in our DFT code (20 atoms): 70 s on 16 vCPUs (AMD EPYC).", "HSE06 Fermi sheets at 295 K, with their orbits in a magnetic field, in our DFT code, in which at least one calculation stopped for want of memory: 853 s on 16 vCPUs (Intel Xeon).", "HSE06 Fermi sheets at 295 K, with their orbits in a magnetic field, in our DFT code (20 atoms): 139 s on 16 vCPUs (Intel Xeon).", "r²SCAN with spin–orbit coupling Fermi sheets at 295 K, with their orbits in a magnetic field, in our DFT code, in which at least one calculation stopped for want of memory: 883 s on 16 vCPUs (Intel Xeon).", "r²SCAN with spin–orbit coupling Fermi sheets at 295 K, with their orbits in a magnetic field, in our DFT code (20 atoms): 163 s on 16 vCPUs (Intel Xeon).", "r²SCAN Fermi sheets at 295 K, for the sum over their triangles, in our DFT code (20 atoms): 679 s on 16 vCPUs (AMD EPYC).", "PBEsol Fermi sheets at 295 K, for the sum over their triangles, in our DFT code (20 atoms): 778 s on 16 vCPUs (AMD EPYC).", "LAK Fermi sheets at 295 K, for the sum over their triangles, in our DFT code (20 atoms): 704 s on 16 vCPUs (AMD EPYC).", "HSE06 Fermi sheets at 295 K, for the sum over their triangles, in our DFT code (20 atoms): 1,651 s on 16 vCPUs (Intel Xeon).", "r²SCAN with spin–orbit coupling Fermi sheets at 295 K, for the sum over their triangles, in our DFT code (20 atoms): 2,465 s on 16 vCPUs (Intel Xeon)."]}